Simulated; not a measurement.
{"formula": "LaY2Ag6", "space_group": "P6/mmm", "property": "electric field gradients and quadrupole couplings", "method": {"name": "r²SCAN", "program": "dft", "known_error": "In our tests on 74 crystals, 83 quadrupole couplings of various elements lay typically 10% from the measured ones, and within 25% four times in five, though small ones can be far off."}, "notes": ["The gradients are for atoms at rest. Vzz is the tensor's principal value of largest size. A coupling is the size of eQVzz/h, for the isotope's tabulated quadrupole moment Q (Stone, IAEA, INDC(NDS)-0833, 2021)."], "caution": "Some of these results are doubtful; see the notes after them.", "structure": {"cell": {"a": 8.222, "c": 3.512}, "sites": [["La", "1a", 0, 0, 0], ["Y", "2c", "1/3", "2/3", 0], ["Ag", "6k", 0.3363, 0, 0.5]], "relaxed_in": "r²SCAN", "starting_structure": "a calculated one from the Alexandria database"}, "values": {"sites": {"La": {"Vzz_1e21_V_per_m2": 11.4, "asymmetry": 0.0, "Vzz_axis": "along c (towards a neighbouring La)", "isotope": "139La", "quadrupole_coupling_size_MHz": 56.9, "highest_NQR_line_MHz": 12.2}, "Y": {"Vzz_1e21_V_per_m2": -0.51, "asymmetry": 0.0}, "Ag": {"Vzz_1e21_V_per_m2": 11.0, "asymmetry": 0.41}}}, "ground_state": {"method": "r²SCAN", "program": "dft", "energy_above_hull_meV_per_atom": 53, "magnetic_order": "none"}, "notes_on_the_results": {"notes": ["At Y and Ag, a coarser mesh of k-points may change the gradient by up to a quarter, or by 0.04 × 10²¹ V/m² where it is small."]}, "run_times": {"this_property": ["r²SCAN single point with electric field gradients (9 atoms, 2,300 k-points): 11 s on 16 vCPUs (AMD EPYC).", "r²SCAN single point with electric field gradients (9 atoms, 1,152 k-points): 33 s on 4 vCPUs (AMD EPYC).", "Together these used 5.1 vCPU-minutes."]}}